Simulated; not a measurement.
{"formula": "La2MgPtO6", "space_group": "P2_1/c", "property": "point defect", "of": {"defect": "Ca on La's site"}, "method": {"name": "HSE06 supercell at one k-point, with the atoms held where r²SCAN left them after a search in PBEsol, and corrected for its size", "program": "VASP 6.6.1, with our DFT code for the band gap and the permittivities, and pydefect 0.10.1 for the correction", "known_error": "Only two deep acceptors' levels were checked, which were 0.06 and 0.13 eV deeper than measured; it binds localised holes less deeply than our study in r²SCAN, by up to 2 eV in the widest gaps."}, "notes": ["Charges from +1 to −1 were calculated, in a supercell of 80 atoms whose images lie 11.2 Å apart. There, at one mean-value k-point, away from Γ, VASP relaxed ten defect structures with PBEsol, and then, with r²SCAN, the best at each charge that the defect held. A relaxation stops, often at its first step in the second functional, once it is predicted to gain under 4 meV more in the first or 8 meV in the second, and that gain is counted. One that runs out of steps may have up to 50 meV left. The size correction (after Kumagai and Oba) uses a static permittivity of 18.6 to 19.2 by axis.", "Only the nearest neighbours are listed, so longer bonds may be left out.", "In such a compound of Pt, HSE06's gap may be too wide as well as too narrow, and the levels' depths err with it.", "The remaining notes are on the crystal's structure and ground state.", "In our tests on compounds of Rh, Ir, Pd, Pt or Au with oxygen or a halogen, the gap in r²SCAN was typically 30 to 50% narrower than HSE06's, which may itself be too wide."], "caution": "Some of these results are doubtful; see the notes after them.", "values": {"host_band_gap_eV": 3.9, "stable_charges": [0, -1], "further_charges_may_be_stable": true, "transition_levels": [{"charges": "0/-1", "above_valence_band_eV": null, "below_conduction_band_eV": null}]}, "structure": {"cell": {"a": 5.589, "b": 5.642, "c": 9.692, "beta": 125.23}, "sites": [["La", "4e", 0.2589, 0.0414, 0.7498], ["Mg", "2a", 0, 0, 0], ["Pt", "2d", 0.5, 0, 0.5], ["O", "4e", 0.1695, 0.0187, 0.2519], ["O", "4e", 0.2567, 0.7087, 0.0443], ["O", "4e", 0.3372, 0.2129, 0.0446]], "relaxed_in": "r²SCAN", "starting_structure": "a calculated one from the Open Quantum Materials Database"}, "ground_state": {"method": "r²SCAN", "program": "our DFT code", "energy_above_hull_meV_per_atom": 0, "magnetic_order": "none"}, "notes_on_the_results": {"notes": ["VASP then ran HSE06 on two of the defect's structures and on the perfect cell, with the atoms held. Those are the states that were stable in r²SCAN or might become so, and the hybrid hasn't tested any other charge. The valence-band top is the perfect cell's highest level, moved by r²SCAN's step from its k-point to the true top, and the gap of 3.9 eV is HSE06's by our DFT code. These values leave out spin–orbit coupling, which narrows the ground state's gap by 0.09 eV.", "As the Fermi level rises through the gap, the defect's charge goes from 0 to −1. (0/−1) isn't settled: at a charge of 0, the study in r²SCAN, with self-interaction taken out, traps its hole, and the hybrid binds it less than that study does, and by under 0.6 eV if at all, on a structure from that study. It isn't known whether the defect can turn positive.", "Counting from the valence-band top, the study from r²SCAN's energies, in the same gap, has (0/−1) at 0.59 eV. That study's energy at a charge of 0 isn't plain r²SCAN's, whose self-interaction tends to spread a carrier. The trapped hole's energy is taken from its orbital, as calculated in the same structure without that carrier.", "At a charge of −1, it has 8 O at 2.36 to 2.86 Å, where La had 8 O at 2.41 to 2.80 Å.", "With self-interaction taken out, the study in r²SCAN traps a hole 0.59 eV from the valence-band top, at a charge of 0. Methods can differ by half an eV or more on such a carrier, even on one structure.", "These further numbers aren't settled. A state at a charge of 0 isn't counted, since a carrier is bound less than in r²SCAN with its self-interaction taken out. If it is counted, then by HSE06's own states, at 0 and −1, (0/−1) lies 0.29 eV above the valence-band top.", "No starting structure put a second hole into the first one's distortion, so a state with two may lie lower than any here, which would deepen its level or add one."]}, "run_times": {"this_property": ["Our DFT code, r²SCAN single point (20 atoms, 36 k-points): 13 s on 4 vCPUs (AMD EPYC).", "Our DFT code, HSE06 single point with band energies (20 atoms, 32 k-points, bands at 1 k-point): 1.9 min on 16 vCPUs (AMD EPYC).", "Our DFT code, r²SCAN single point with band energies (20 atoms, 72 k-points, bands at 4 k-points): 22 s on 4 vCPUs (AMD EPYC).", "Our DFT code, r²SCAN DFPT Γ-point phonons, permittivity and Born charges with their ground state (20 atoms, 75 k-points, further k-points of its own for the field's response): 63 s on 16 vCPUs (AMD EPYC).", "pydefect, finite-size charge corrections, 19 runs: 2 s each on 4 vCPUs (Intel Xeon), summing to 38 s.", "Its runs, timed or not, include those on the perfect crystal, and the semilocal search for the defect's structures."]}}